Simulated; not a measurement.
{"series": "dissociative adsorption, as the site changes (reaction: BH₃(g) → BH₂* + H*; crystal: 4H-SiC; face: (000-1) with bilayer steps; cover of the other sites: H)", "what_changes": "the site", "about": "These values are gathered from the members' own records, and the series may have further members that aren't given here. A pair of members is compared in the methods that have both. The methods disagree on it if two put it in opposite orders, each by more than any stated margin, and it's otherwise too close to tell if one is within that margin. Signs are counted likewise. A percentage is null where the mean size is within the margin. Agreement between methods doesn't show that they're right.", "quantities": [{"quantity": "the largest rise on the whole way from the reactants to the products, any desorption included, in eV", "methods_and_checks": ["Plane-wave PAW DFT on slabs in the DFT code, with no zero-point terms. A learned potential proposed the structures, r²SCAN+rVV10 converged them, and any other method is a single point on those. This sort of step missed our check against measurements. Against 3 measured activation energies of hydrides' and HCl's sticking on Si(001) and Ge(001), with zero-point terms added and the lowest of our mechanisms for each, r²SCAN+rVV10 was off by 0.33 eV on average (98% of their mean size), and too low in each. On the same structures the error was 0.26 eV (77%) in HSE06-D3(BJ), 0.21 eV (62%) in rev-vdW-DF2, 0.19 eV (57%) in RPBE. An apparent activation energy of sticking is only a rough measure of the saddle's energy from the gas. RPBE has no dispersion term, so can put a state that dispersion binds, as it does a large adsorbed molecule, far too high. The methods' agreement is therefore also counted without it."], "members": [{"member": "at an atom of a step's edge and a top atom bonded to it (bare Si and bare C)", "r²SCAN+rVV10": 0.07, "HSE06-D3(BJ)": 0.06, "rev-vdW-DF2": 0.08, "RPBE": 0.06, "ωB97M-V": 0.05}, {"member": "at an atom of a step's edge and the lower terrace's nearest (bare Si and bare C)", "note": "No path was found."}, {"member": "at two neighbouring atoms of a step's edge (bare Si and bare Si)", "note": "No saddle was found. Its own record lists a doubt.", "r²SCAN+rVV10": 0.0}]}, {"quantity": "the reaction energy, in eV", "methods_and_checks": ["Plane-wave PAW DFT on slabs in the DFT code, with no zero-point terms. A learned potential proposed the structures, r²SCAN+rVV10 converged them, and any other method is a single point on those. This sort of step missed our check against measurements. Against 3 measured activation energies of hydrides' and HCl's sticking on Si(001) and Ge(001), with zero-point terms added and the lowest of our mechanisms for each, r²SCAN+rVV10 was off by 0.33 eV on average (98% of their mean size), and too low in each. On the same structures the error was 0.26 eV (77%) in HSE06-D3(BJ), 0.21 eV (62%) in rev-vdW-DF2, 0.19 eV (57%) in RPBE. An apparent activation energy of sticking is only a rough measure of the saddle's energy from the gas. RPBE has no dispersion term, so can put a state that dispersion binds, as it does a large adsorbed molecule, far too high. The methods' agreement is therefore also counted without it."], "members": [{"member": "at an atom of a step's edge and a top atom bonded to it (bare Si and bare C)", "r²SCAN+rVV10": -3.35, "HSE06-D3(BJ)": -3.44, "rev-vdW-DF2": -3.23, "RPBE": -2.72, "ωB97M-V": -3.42}, {"member": "at an atom of a step's edge and the lower terrace's nearest (bare Si and bare C)", "note": "Its own record lists a doubt.", "r²SCAN+rVV10": -3.78, "HSE06-D3(BJ)": -4.06, "rev-vdW-DF2": -3.74, "RPBE": -3.06}, {"member": "at two neighbouring atoms of a step's edge (bare Si and bare Si)", "note": "Its own record lists a doubt. The program warned of one of its states in RPBE.", "r²SCAN+rVV10": -2.8, "HSE06-D3(BJ)": -3.01, "rev-vdW-DF2": -2.8, "RPBE": -2.27, "ωB97M-V": -3.22}], "agreement": {"margin": 0.03, "all methods but RPBE": {"on_each_member's_sign": {"agree": 3, "disagree": 0}, "on_each_pair's_order": {"agree": 3, "disagree": 0}}, "all methods": {"on_each_member's_sign": {"agree": 3, "disagree": 0}, "on_each_pair's_order": {"agree": 3, "disagree": 0}}, "HSE06-D3(BJ) against r²SCAN+rVV10": {"on_each_member's_sign": {"agree": 3, "disagree": 0}, "on_each_pair's_order": {"agree": 3, "disagree": 0}, "mean_difference": -0.193, "mean_absolute_difference_as_percent_of_the_mean_size": 5.8, "mean_absolute_difference_in_changes_between_members_as_percent_of_their_mean_size": 19.4}, "rev-vdW-DF2 against r²SCAN+rVV10": {"on_each_member's_sign": {"agree": 3, "disagree": 0}, "on_each_pair's_order": {"agree": 3, "disagree": 0}, "mean_difference": 0.0533, "mean_absolute_difference_as_percent_of_the_mean_size": 1.6, "mean_absolute_difference_in_changes_between_members_as_percent_of_their_mean_size": 12.2}, "ωB97M-V against r²SCAN+rVV10": {"on_each_member's_sign": {"agree": 2, "disagree": 0}, "on_each_pair's_order": {"agree": 1, "disagree": 0}, "mean_difference": -0.245, "mean_absolute_difference_as_percent_of_the_mean_size": 8.0, "mean_absolute_difference_in_changes_between_members_as_percent_of_their_mean_size": 63.6}, "RPBE against r²SCAN+rVV10": {"on_each_member's_sign": {"agree": 3, "disagree": 0}, "on_each_pair's_order": {"agree": 3, "disagree": 0}, "mean_difference": 0.627, "mean_absolute_difference_as_percent_of_the_mean_size": 18.9, "mean_absolute_difference_in_changes_between_members_as_percent_of_their_mean_size": 19.4}}}]}